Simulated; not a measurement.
{"formula": "IrCu2Zn2", "space_group": "C2/c", "property": "optical response and colour of a metal", "method": {"name": "r²SCAN", "program": "dft", "known_error": "In our tests on 21 metals, its reflectance near 633 nm missed the measured one by 4 percentage points in the median, but by 19 to 28 in copper, TiN and AuAl₂, and in an earlier test by 38 in VN."}, "notes": ["The spectrum is that of independent particles, without local fields or spin–orbit coupling. The free electrons' damping isn't calculated, but taken as 0.1 eV. The transitions between bands are smeared by 0.1 eV, and their lifetimes, which would smooth peaks and dips, are left out.", "A reflectance is a flat surface's at normal incidence, and the colour is that of its mirror reflection in daylight. They and ε are means over polarisations. The film is free-standing and has that mean ε, and the sunlight is AM1.5G. The sphere is far smaller than the wavelength, and a value for a range is a mean over photon energy.", "r²SCAN puts the filled d bands of Cu too high, so any transitions from them begin too low, in a true metal by some tenths of an eV.", "The lowest plasmon is taken as the first energy at which ε₁ rises through zero with an ε₂ under 2, or under 5 if that zero is sharp. The strongest peak of energy loss can lie far higher. Over 8 eV ε₁ often grazes zero, so the plasmon can be many eV wide, and another zero could have counted. Its energy hasn't been tested against measurement."], "values": {"unscreened_plasma_energy_of_free_electrons_eV": 4.9, "least_unscreened_plasma_energy_over_polarisations_eV": 4.27, "polarisation_of_plasmon_and_onset": "in the direction in which the crystal conducts best", "lowest_plasmon_eV": 14.56, "interband_onset_eV": null, "reflectance_percent": {"450 nm": 52, "550 nm": 56, "633 nm": 63, "650 nm": 63}, "permittivity_at_633_nm": {"ε1": -8.1, "ε2": 18}, "interband_ε2": {"0.5 eV": 70, "0.75 eV": 45, "1 eV": 36, "1.25 eV": 34, "1.5 eV": 27, "2 eV": 17, "3 eV": 13, "5 eV": 7.8}, "plasmonic_quality_−ε1/ε2_at_633_nm": 0.44, "colour_CIELAB": {"L*": 80, "a*": 3, "b*": 5, "C*": 6}, "sunlight_absorbed_by_an_opaque_piece_percent": 36, "daylight_through_a_10_nm_film_percent": 28, "width_of_hyperbolic_range_eV": 0.0, "absorption_of_a_small_sphere_in_water_um2_per_um3": {"400 to 700 nm": 18, "700 to 1350 nm": 4.5}, "mean_interband_ε2_from_800_to_2500_nm": 40}, "structure": {"cell": {"a": 8.804, "b": 4.664, "c": 6.773, "beta": 112.52}, "sites": [["Ir", "4e", 0, 0.1665, 0.25], ["Cu", "8f", 0.1001, 0.3399, 0.9495], ["Zn", "8f", 0.197, 0.1612, 0.6498]], "relaxed_in": "r²SCAN", "starting_structure": "a calculated one from the Alexandria database"}, "ground_state": {"method": "r²SCAN", "program": "dft", "energy_above_hull_meV_per_atom": 65, "magnetic_order": "none"}, "notes_on_the_results": {"notes": ["The free electrons' plasma energy is 4.90 eV (5.5 nearly perpendicular to the bc plane, 4.8 at 6° from c and 4.3 along b). The plasmon is given for light polarised in the direction in which the crystal conducts best. With the transitions between bands, the lowest plasmon lies at 14.56 eV, where that polarisation's ε₁ rises through zero and ε₂, with the free electrons' part, is 1.5.", "For light polarised in the direction in which the crystal conducts best, the ε₂ of the transitions between bands is already over 1 at 0.3 eV, the lowest energy that is looked at, so no onset is given. A clear window, in which it stays under 1 just above the plasmon, is looked for only where the plasmon lies under 5 eV.", "At 633 nm, depending on the polarisation, the reflectance runs from 60 to 64%, a contrast of 4 points.", "The absorption of a small sphere of it in water has no strong, clear peak between 0.5 and 5 eV, but rises to 57 μm² per μm³ by 5 eV. The sphere's plasmon needs ε₁ near −3.5 and a small ε₂.", "From 4.31 eV to 5.20 eV, ε₁ is negative for one polarisation and positive for another, and that is the widest of several such stretches. But to count as hyperbolic it has to be larger in size than ε₂ in both, and no such range is 0.05 eV wide. Within that stretch it comes nearest at 4.96 eV, where ε is −1.2 + 7.9i at 34° from a and 1.4 + 8.5i along b."]}, "run_times": {"this_property": ["r²SCAN single point with independent-particle optics (10 atoms, 480 k-points, 240-point k-mesh for the optics, 131 bands, k·p interpolation between the k-points): 51 s on 16 vCPUs (AMD EPYC)."]}}